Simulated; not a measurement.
{"formula": "C30H38N6O2", "space_group": "P-1", "property": "Bader charges", "method": {"name": "r²SCAN+rVV10, with Bader's analysis of the density", "program": "our DFT code", "known_error": "In our tests on over 100 crystals, our DFT code's and VASP's mean charges of an element differed by 0.01 e in the median, and by about 0.3 e at most, in perchlorates, where our DFT code's match a calculation with all the electrons."}, "notes": ["Sites are numbered by element in the order of the structure's list, and are given only where an element's atoms differ by 0.05 e or more.", "A Bader charge is not an oxidation state: in a salt it's usually smaller, and in an alloy it also counts how the atoms share the space.", "Our own script averages the atoms' charges, and gives any maximum of the density on a bond between two like atoms of a non-metal or metalloid to those atoms."], "caution": "The crystal's structure or ground state is in some doubt; see the notes after the results.", "structure": {"cell": {"a": 8.535, "b": 8.967, "c": 10.506, "alpha": 116.28, "beta": 98.19, "gamma": 103.08}, "sites": [["C", "2i", -0.0052, 0.3399, 0.1523], ["C", "2i", 0.0222, 0.1888, 0.6603], ["C", "2i", 0.038, 0.1409, 0.7709], ["C", "2i", 0.0959, 0.2872, 0.2471], ["C", "2i", 0.1359, 0.8505, 0.4337], ["C", "2i", 0.1724, 0.2731, 0.6414], ["C", "2i", 0.1906, 0.1717, 0.8572], ["C", "2i", 0.2157, 0.4459, 0.3893], ["C", "2i", 0.2893, 0.3981, 0.5003], ["C", "2i", 0.3278, 0.3047, 0.7269], ["C", "2i", 0.3407, 0.256, 0.8381], ["C", "2i", 0.3532, 0.6357, 0.097], ["C", "2i", 0.4254, 0.9585, 0.5073], ["C", "2i", 0.4359, 0.9082, 0.6191], ["C", "2i", 0.4999, 0.7708, 0.9667], ["H", "2i", 0.0098, 0.2046, 0.2757], ["H", "2i", 0.0762, 0.9249, 0.2154], ["H", "2i", 0.0915, 0.7754, 0.9482], ["H", "2i", 0.0787, 0.5844, 0.7856], ["H", "2i", 0.0745, 0.4216, 0.1188], ["H", "2i", 0.149, 0.5371, 0.4421], ["H", "2i", 0.1356, 0.8188, 0.5228], ["H", "2i", 0.1667, 0.2067, 0.1849], ["H", "2i", 0.1962, 0.1304, 0.9395], ["H", "2i", 0.2519, 0.5826, -0.0025], ["H", "2i", 0.3184, 0.5187, 0.3657], ["H", "2i", 0.3551, 0.3031, 0.4541], ["H", "2i", 0.3745, 0.5161, 0.6001], ["H", "2i", 0.3581, 0.5267, 0.1163], ["H", "2i", 0.3246, 0.7344, 0.1904], ["H", "2i", 0.3698, 0.7347, 0.909], ["H", "2i", 0.4393, 0.3642, 0.7067], ["H", "2i", 0.444, 0.0863, 0.9791], ["H", "2i", 0.436, 0.2889, 0.1161], ["O", "2i", 0.1494, 0.3191, 0.5362], ["N", "2i", 0.2759, 0.9235, 0.4163], ["N", "2i", 0.4318, 0.8597, 0.7045], ["N", "2i", 0.4913, 0.2908, 0.9268]], "relaxed_in": "r²SCAN+rVV10", "starting_structure": "a measured one from the Crystallography Open Database"}, "values": {"mean_charges_e": {"C": 0.29, "H": 0.03, "O": -1.17, "N": -1.28}, "charges_of_unlike_sites_e": {"C1": -0.01, "C2": 0.02, "C3": -0.03, "C4": 0.04, "C5": 0.64, "C6": 0.54, "C7": -0.03, "C8": 0.04, "C9": 0.45, "C10": -0.02, "C11": 0.5, "C12": 0.34, "C13": 0.64, "C14": 0.94, "C15": 0.35, "H1": 0.02, "H2": 0.07, "H3": 0.0, "H4": 0.0, "H5": 0.0, "H6": 0.02, "H7": 0.08, "H8": -0.02, "H9": 0.04, "H10": 0.05, "H11": -0.01, "H12": 0.04, "H13": 0.04, "H14": 0.02, "H15": 0.06, "H16": 0.05, "H17": 0.04, "H18": 0.05, "H19": 0.02}, "mean_basin_volumes_Å3": {"C": 9.1, "H": 6.7, "O": 13.5, "N": 16.2}}, "ground_state": {"method": "r²SCAN+rVV10", "program": "our DFT code", "energy_above_hull_meV_per_atom": 191, "magnetic_order": "none"}, "notes_on_the_results": {"notes": ["The basins leave out 3% of the cell, where the density is under 0.001 electrons per bohr³.", "The remaining notes are on the crystal's structure and ground state.", "Its volume ends 8% smaller than in the measured structure from which it began. The calculation leaves out thermal and zero-point expansion.", "In our tests on crystals of molecules, so narrow a gap in r²SCAN+rVV10 was typically 25 to 40% narrower than HSE06's, which may itself be too narrow."]}, "run_times": {"this_property": ["Our DFT code, r²SCAN+rVV10 single point with Bader charges (76 atoms, 72 k-points): 68 s on 16 vCPUs (Intel Xeon)."]}}